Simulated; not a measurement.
{"reaction": "W(NMe2)6 + NH3 → W(NH2)(NMe2)5 + HNMe2", "what": "Exchange of NMe2 in hexakis(dimethylamido)tungsten with NH3, in the gas", "ligands": {"NMe2": "dimethylamido", "NH2": "amido"}, "about": "Each species is calculated as one uncharged molecule in vacuum, in its lowest form found, whatever its form in a real solid, liquid or vapour. Molecules are chosen to fill series, and some have never been made.", "series": ["Exchange of X in WX6 with NH3, in the gas"], "method": {"program": "The DFT code, in Gaussian basis sets, with all electrons and scalar relativity (X2C).", "structures": "Shapes, conformers and spins were searched with the learned potential OrbMol-v2. The lowest few of each spin were then relaxed in PBE0-D3(BJ), which also gave the harmonic vibrations. That used x2c-TZVPPall on C and H, and the energies' basis on other atoms.", "energies": "Single points on those structures, each with a search for lower electronic states, in x2c-TZVPPall (quadruple zeta from K on) with added diffuse functions, and with no counterpoise correction. Open shells are unrestricted, and so is a singlet where that lowers it. Each species has the spin that is lowest in ωB97M-V, which is the main method. ωB97M(2) is a double hybrid.", "thermal_terms": "An ideal gas at 1 bar, of rigid rotors with PBE0-D3(BJ)'s unscaled harmonic vibrations. The entropy of modes under about 100 cm⁻¹ is damped by Grimme's formula. Only one conformer counts, so entropies and free energies of floppy molecules are rough. All the methods share these terms, and the spin–orbit shift.", "charges_and_bond_orders": "Intrinsic charges and spin populations come from the DFT code's own form of intrinsic atomic orbitals, and bond orders are Wiberg–Mayer indices in similar orbitals.", "spin_orbit_coupling": "Its shift is that of self-consistent two-component PBE0, in a triple-zeta basis with spin–orbit core potentials on heavy atoms. A light degenerate radical has its first-order lowering instead, and a free F, Cl or Br atom has its hydride's shift plus that lowering (an atom's from the DFT code's built-in PBE atom)."}, "check_against_measurements": "This reaction counts as unchecked, as the check had too few cases like it. On 30 measured exchange enthalpies (nearly all the mean, per ligand, of replacing all of a centre's halides, methyls or hydrides with HF or water), ωB97M-V is off by a mean of 5 kJ/mol (11%), and passes the marks that were set beforehand.", "check_of_the_search": "Of 139 random reactions that were searched again, with 2.5 times the effort and other random starts, 0 of 263 species and 2 of 32 saddles came out over 4 kJ/mol lower. The largest fall in a barrier was 41 kJ/mol (13%). The reaction enthalpies moved by a mean of 0.1 kJ/mol (0.04%). That leaves out 1 whose repeat hadn't ended.", "products_less_reactants": {"enthalpy_at_298_K_kJ_per_mol": {"ωB97M-V": 16.6, "PBE0-D3(BJ)": 13.7, "r²SCAN-D4": 16.0, "ωB97M(2)": 24.7}, "agreement": "The 4 values agree on its sign. They span 11 kJ/mol, or 66% of ωB97M-V's.", "its_parts_kJ_per_mol": {"ωB97M-V electronic energy": 15.5, "spin–orbit shift": 0.1, "PBE0-D3(BJ) zero-point energy": 3.5, "heating to 298 K": -2.5}, "PBE0-D3(BJ)_entropy_at_298_K_J_per_mol_K": 55, "ωB97M-V_Gibbs_energy_at_1_bar_kJ_per_mol": {"298 K": 0, "500 K": -10, "700 K": -20}, "D3(BJ)_dispersion's_part_of_PBE0's_value_kJ_per_mol": 20.4}, "barrier": {"path": "One step, in the reactant's spin, in which one molecule of the co-reactant binds to the centre, and passes a hydrogen to the leaving ligand's donor atom. No other mechanism was searched, and one may be faster. Any complex of the two reactants isn't calculated here. Where a Lewis acid meets a base such as NH3 or H2O, the barrier from their complex can be higher by 100 kJ/mol or more.", "search": "It's the lowest found in 48 tries with the learned potential OrbMol-v2, refined in PBE0-D3(BJ). Only the potential's own saddle, which lies close by, was followed downhill to both sides.", "check_against_measurements": "This kind of step is unchecked, as the check had no such case. A check on 9 measured activation energies (of β-hydride elimination from alkyls of B, Al and Ga, and of the decay of SiH4, Si2H6 and GeH4) missed its marks, as only 5 gave a saddle in PBE0. With ωB97M-V added for such saddles, 9 of the same cases give one, and ωB97M-V is off by a mean of 10 kJ/mol (6.3%), and most on Si2H6, whose saddle lies under its products. Its changes between like molecules are 83% off, and too few are clear for a verdict.", "from_the_separate_reactants_to_the_saddle_without_tunnelling": {"enthalpy_at_298_K_kJ_per_mol": {"ωB97M-V": 248.4, "PBE0-D3(BJ)": 246.3, "r²SCAN-D4": 238.7, "ωB97M(2)": 250.3}, "agreement": "The 4 values agree on its sign. They span 12 kJ/mol, or 5% of ωB97M-V's.", "its_parts_kJ_per_mol": {"ωB97M-V electronic energy": 248.6, "spin–orbit shift": 0.1, "PBE0-D3(BJ) zero-point energy": 9.0, "heating to 298 K": -9.4}, "PBE0-D3(BJ)_entropy_at_298_K_J_per_mol_K": -172, "ωB97M-V_Gibbs_energy_at_1_bar_kJ_per_mol": {"298 K": 300, "500 K": 334, "700 K": 367}, "D3(BJ)_dispersion's_part_of_PBE0's_value_kJ_per_mol": -20.6}, "saddle_in_PBE0-D3(BJ)": {"imaginary_wavenumber_cm⁻¹": 777, "breaking": [{"bond": "N–H", "length_Å": 1.175, "order": 0.52}, {"bond": "W–N", "length_Å": 2.431, "order": 0.41}], "forming": [{"bond": "N–H", "length_Å": 1.315, "order": 0.34}, {"bond": "W–N", "length_Å": 2.298, "order": 0.47}], "moving_hydrogen's_intrinsic_charge_e": 0.31, "centre's_intrinsic_charge_e": 1.61, "atoms_Å": "W 0.000 0.000 0.000; C 1.930 1.307 2.136; N 1.460 1.282 0.769; C 2.285 2.222 0.029; H 2.366 2.288 2.360; H 2.712 0.561 2.346; H 1.126 1.158 2.847; H 3.320 2.182 0.389; H 1.955 3.264 0.156; H 2.326 2.001 -1.034; C -1.415 2.183 1.634; N -1.494 0.871 1.034; C -2.779 0.296 1.359; H -2.096 2.892 1.141; H -1.715 2.149 2.691; H -0.399 2.570 1.584; H -2.903 -0.670 0.879; H -2.890 0.163 2.446; H -3.597 0.958 1.042; C 0.015 -0.813 3.032; N 0.533 -0.965 1.698; C 1.564 -1.971 1.721; H -0.719 -0.013 3.089; H -0.457 -1.739 3.395; H 0.818 -0.597 3.752; H 1.214 -2.872 2.247; H 1.861 -2.263 0.719; H 2.458 -1.623 2.264; C -1.592 -2.457 -1.360; N -1.076 -1.762 -0.195; C -1.325 -2.692 0.893; H -2.676 -2.611 -1.273; H -1.409 -1.938 -2.287; H -1.144 -3.458 -1.427; H -1.387 -2.202 1.854; H -0.560 -3.478 0.953; H -2.281 -3.203 0.727; C -0.770 0.174 -3.336; N -1.343 0.235 -2.012; C -2.779 0.122 -2.081; H -1.236 0.916 -4.003; H -0.902 -0.803 -3.827; H 0.302 0.377 -3.302; H -3.123 -0.778 -2.608; H -3.206 0.979 -2.623; H -3.215 0.108 -1.086; C 2.956 -0.541 -0.905; N 1.535 -0.752 -1.091; C 1.415 -1.800 -2.081; H 3.163 0.018 -0.001; H 3.465 -1.511 -0.824; H 3.410 -0.026 -1.763; H 1.772 -2.757 -1.673; H 0.399 -1.937 -2.418; H 2.036 -1.579 -2.959; N -0.135 2.028 -1.071; H -0.987 1.441 -1.628; H -0.290 2.806 -0.450; H 0.599 2.272 -1.717"}}, "rates": {"method": "Transition-state theory for this one path, with no tunnelling or recrossing, for a free precursor molecule in 100 Pa of the co-reactant. It's capped where the step or its reverse would outrun the collisions of hard spheres 5 Å across. Where the two bind by over about 90 kJ/mol, most of the precursor can be held as their complex, and reacts more slowly than this. It's the forward rate alone, in the high-pressure limit, so a small molecule at a reactor's pressure can be far slower, and a surface far faster. The rates aren't checked against measurements, and an error of 10 kJ/mol changes one 8-fold at 300 °C. The methods share their entropies, whose error can be tenfold too, and isn't in the spread.", "200 °C": {"log10_of_the_rate_per_s": {"ωB97M-V": -26.3, "PBE0-D3(BJ)": -26.1, "r²SCAN-D4": -25.3, "ωB97M(2)": -26.6}, "spread_across_methods_in_powers_of_ten": 1.3, "in_ωB97M-V": {"set_by": "the saddle", "ΔH_kJ_per_mol": 248, "log10_of_the_prefactor_of_exp(−ΔH/RT)_per_s": 1.0}}, "300 °C": {"log10_of_the_rate_per_s": {"ωB97M-V": -21.5, "PBE0-D3(BJ)": -21.3, "r²SCAN-D4": -20.6, "ωB97M(2)": -21.6}, "spread_across_methods_in_powers_of_ten": 1.1, "in_ωB97M-V": {"set_by": "the saddle", "ΔH_kJ_per_mol": 248, "log10_of_the_prefactor_of_exp(−ΔH/RT)_per_s": 1.1}}, "400 °C": {"log10_of_the_rate_per_s": {"ωB97M-V": -18.0, "PBE0-D3(BJ)": -17.8, "r²SCAN-D4": -17.2, "ωB97M(2)": -18.1}, "spread_across_methods_in_powers_of_ten": 0.9, "in_ωB97M-V": {"set_by": "the saddle", "ΔH_kJ_per_mol": 248, "log10_of_the_prefactor_of_exp(−ΔH/RT)_per_s": 1.3}}}, "species": [{"species": "W(NMe2)6", "name": "hexakis(dimethylamido)tungsten", "formula": "C12H36N6W", "spin": "singlet", "starts_relaxed": {"by the learned potential": 48, "by DFT, until clearly higher": 1}, "in_PBE0-D3(BJ)": {"bonds_to_the_centre": [{"ligand": "NMe2", "count": 6, "distances_Å": {"W–N": 2.021}, "bond_order": 0.86, "relaxed_force_constant_N_per_m": 288, "ligand's_intrinsic_charge_e": -0.27}], "angles_degrees": {"N–W–N": [90, 180]}, "centre's_charge_e": {"intrinsic": 1.62, "Bader": 2.74}, "dipole_moment_D": 0.0, "highest_filled_level_eV": -5.65, "orbital_gap_eV": 4.54, "zero_point_energy_kJ_per_mol": 1299.8, "entropy_at_298_K_J_per_mol_K": 707, "strongest_harmonic_infrared_bands_[cm⁻¹,km/mol]": [[542, 298], [993, 999], [1255, 257], [2971, 1801], [3000, 525]], "atoms_Å": "W 0.000 0.000 0.000; C 1.995 1.965 1.335; N 1.127 1.663 0.220; C 1.211 2.765 -0.712; H 1.747 2.943 1.775; H 3.045 2.030 1.013; H 1.917 1.209 2.109; H 2.255 2.963 -0.996; H 0.833 3.694 -0.259; H 0.641 2.563 -1.612; C -1.520 2.240 1.510; N -1.549 0.926 0.908; C -2.883 0.396 1.069; H -2.248 2.912 1.031; H -1.801 2.190 2.573; H -0.534 2.685 1.434; H -2.971 -0.588 0.621; H -3.157 0.324 2.132; H -3.628 1.059 0.604; C -0.015 -0.487 3.061; N 0.649 -0.673 1.791; C 1.859 -1.426 2.029; H -0.978 -0.006 2.934; H -0.170 -1.451 3.568; H 0.596 0.124 3.743; H 1.631 -2.436 2.402; H 2.450 -1.516 1.124; H 2.475 -0.944 2.802; C -1.952 -1.990 -1.359; N -1.125 -1.664 -0.219; C -1.243 -2.745 0.733; H -2.983 -2.212 -1.049; H -1.974 -1.175 -2.074; H -1.583 -2.893 -1.870; H -0.586 -2.594 1.582; H -0.996 -3.711 0.267; H -2.276 -2.837 1.101; C -0.074 0.355 -3.079; N -0.647 0.675 -1.791; C -1.764 1.565 -2.012; H 0.348 1.250 -3.559; H -0.843 -0.030 -3.765; H 0.709 -0.390 -2.986; H -2.560 1.068 -2.586; H -1.458 2.440 -2.604; H -2.180 1.914 -1.073; C 2.810 -0.327 -1.268; N 1.547 -0.929 -0.910; C 1.585 -2.313 -1.324; H 2.839 0.721 -0.989; H 3.649 -0.844 -0.779; H 2.990 -0.405 -2.350; H 2.424 -2.842 -0.848; H 0.664 -2.826 -1.067; H 1.744 -2.400 -2.409"}}, {"species": "NH3", "name": "ammonia", "formula": "H3N", "smiles": "N", "spin": "singlet"}, {"species": "W(NH2)(NMe2)5", "name": "amidopentakis(dimethylamido)tungsten", "formula": "C10H32N6W", "spin": "singlet", "starts_relaxed": {"by the learned potential": 48, "by DFT, until clearly higher": 1}, "in_PBE0-D3(BJ)": {"bonds_to_the_centre": [{"ligand": "NH2", "count": 1, "distances_Å": {"W–N": 1.999}, "bond_order": 0.89, "relaxed_force_constant_N_per_m": 312, "ligand's_intrinsic_charge_e": -0.3}, {"ligand": "NMe2", "count": 4, "distances_Å": {"W–N": 2.022}, "bond_order": 0.86, "relaxed_force_constant_N_per_m": 281, "ligand's_intrinsic_charge_e": -0.27}, {"ligand": "NMe2", "count": 1, "distances_Å": {"W–N": 2.009}, "bond_order": 0.88, "relaxed_force_constant_N_per_m": 300, "ligand's_intrinsic_charge_e": -0.27}], "angles_degrees": {"N–W–N": [87, 90, 93, 173, 179, 180]}, "centre's_charge_e": {"intrinsic": 1.64, "Bader": 2.77}, "dipole_moment_D": 0.26, "highest_filled_level_eV": -5.56, "orbital_gap_eV": 4.48, "zero_point_energy_kJ_per_mol": 1150.9, "entropy_at_298_K_J_per_mol_K": 683, "strongest_harmonic_infrared_bands_[cm⁻¹,km/mol]": [[997, 821], [1254, 167], [2969, 639], [2972, 788], [3003, 475]], "atoms_Å": "W 0.000 0.000 0.000; N -1.496 -0.793 -1.062; H -2.470 -0.550 -0.959; H -1.385 -1.496 -1.779; C 1.155 2.563 -1.310; N 0.226 1.459 -1.381; C -0.511 1.590 -2.619; H 1.837 2.562 -2.173; H 0.625 3.526 -1.339; H 1.746 2.522 -0.402; H 0.168 1.568 -3.485; H -1.237 0.789 -2.722; H -1.037 2.554 -2.665; C 2.905 0.476 0.914; N 1.504 0.797 1.067; C 1.362 1.784 2.112; H 3.331 0.107 1.859; H 3.042 -0.283 0.149; H 3.487 1.367 0.639; H 1.946 2.688 1.885; H 0.319 2.064 2.235; H 1.742 1.402 3.071; C -2.153 0.699 2.110; N -1.409 1.102 0.939; C -2.005 2.315 0.429; H -1.688 -0.152 2.597; H -2.214 1.525 2.833; H -3.190 0.431 1.857; H -1.438 2.708 -0.409; H -3.041 2.144 0.097; H -2.055 3.084 1.212; C -1.201 -2.497 1.403; N -0.205 -1.448 1.396; C 0.619 -1.624 2.569; H -1.845 -2.423 0.533; H -0.727 -3.490 1.412; H -1.821 -2.444 2.310; H 1.105 -2.611 2.566; H 1.389 -0.862 2.627; H 0.014 -1.582 3.487; C 1.475 -2.596 -0.805; N 1.232 -1.196 -1.065; C 1.834 -0.868 -2.337; H 1.111 -2.882 0.176; H 0.986 -3.234 -1.557; H 2.550 -2.821 -0.861; H 1.348 -1.408 -3.164; H 1.771 0.196 -2.538; H 2.892 -1.165 -2.352"}}, {"species": "HNMe2", "name": "dimethylamine", "formula": "C2H7N", "smiles": "CNC", "spin": "singlet"}], "run_times": ["search over shapes, conformers and spins, with the learned potential OrbMol-v2, 4 runs (4 to 55 atoms): 11 to 1,371 s each on 4 vCPUs (AMD EPYC, Intel Xeon).", "PBE0-D3(BJ) relaxations and vibrations, in the DFT code, 2 runs (49 to 55 atoms): 915 to 956 s each on 32 vCPUs (AMD EPYC).", "single points in four functionals, with PBE0's charges and bond orders, in the DFT code, 3 runs (49 to 59 atoms): 348 to 641 s each on 32 vCPUs (AMD EPYC).", "PBE0-D3(BJ) relaxations and vibrations, in the DFT code, 2 runs (4 to 10 atoms): 7 to 17 s each on 4 vCPUs (AMD EPYC).", "single points in four functionals, with PBE0's charges and bond orders, in the DFT code, 2 runs (4 to 10 atoms): 15 to 28 s each on 4 vCPUs (AMD EPYC).", "PBE0 single points without and with spin–orbit coupling, in the DFT code, 3 runs (49 to 59 atoms): 63 to 97 s each on 16 vCPUs (AMD EPYC).", "PBE0 single points without and with spin–orbit coupling, in the DFT code, 2 runs (4 to 10 atoms): 3 to 4 s each on 4 vCPUs (AMD EPYC).", "search for the saddle point, with the learned potential OrbMol-v2 (59 atoms): 6,925 s on 4 vCPUs (AMD EPYC).", "PBE0-D3(BJ) saddle search and vibrations, in the DFT code (59 atoms): 1,674 s on 32 vCPUs (AMD EPYC)."]}